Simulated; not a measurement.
{"formula": "LiWCl6", "space_group": "P1", "property": "band gap and magnetic moments under pressure", "method": {"name": "r²SCAN+U+rVV10 (U = 3 eV on W), from cells of slightly less and more volume with the shape and atoms relaxed, at 0 K", "program": "dft", "known_error": "In our tests of r²SCAN on nine mostly stiff crystals without moments, the gap's dE/d ln V was on average 1.0 eV from the measured one and its dE/dP 7 meV per GPa, though a soft crystal's error per GPa can be many times that, and those tests say nothing of a magnet's slopes."}, "notes": ["Its molecules, chains or layers are only weakly bound to one another, so the modulus, and any slope per GPa, is rough.", "The slopes leave out spin–orbit coupling, which can change them.", "The remaining notes are on the crystal's structure and ground state.", "The magnetic orders were compared without spin–orbit coupling, which is strong on W, and can change which is lowest.", "r²SCAN+U+rVV10 can choose the wrong magnetic order, or give one to a crystal that really has none.", "A U can give moments to a compound with one d electron that really has none, as it does the metal SrVO₃, and VO₂, whose ions really pair.", "With a U, an order of the d orbitals can distort a crystal far more than it really does."], "caution": "The crystal's structure or ground state is in some doubt; see the notes after the results.", "structure": {"cell": {"a": 9.11, "b": 9.119, "c": 9.122, "alpha": 84.92, "beta": 85.06, "gamma": 85.02}, "sites": [["Li", "1a", 0, 0, 0], ["Li", "1a", 0.001, 0.4988, 0.5034], ["Li", "1a", 0.5013, 0.4984, 0.9988], ["Li", "1a", 0.8373, 0.3335, 0.8373], ["W", "1a", 0.1697, 0.6642, 0.17], ["W", "1a", 0.1837, 0.1577, 0.6628], ["W", "1a", 0.662, 0.1584, 0.1841], ["W", "1a", 0.6627, 0.6799, 0.6627], ["Cl", "1a", 0.089, 0.4317, 0.246], ["Cl", "1a", 0.0922, 0.2417, 0.9022], ["Cl", "1a", 0.098, 0.9259, 0.7473], ["Cl", "1a", 0.0997, 0.7358, 0.4097], ["Cl", "1a", 0.2355, 0.0856, 0.4328], ["Cl", "1a", 0.2413, 0.9018, 0.0972], ["Cl", "1a", 0.2464, 0.5805, 0.9364], ["Cl", "1a", 0.251, 0.3985, 0.5888], ["Cl", "1a", 0.4048, 0.0955, 0.7546], ["Cl", "1a", 0.4064, 0.5923, 0.2429], ["Cl", "1a", 0.4299, 0.2429, 0.0992], ["Cl", "1a", 0.432, 0.7319, 0.5916], ["Cl", "1a", 0.5893, 0.9283, 0.2362], ["Cl", "1a", 0.5901, 0.7468, 0.9036], ["Cl", "1a", 0.5947, 0.4316, 0.7456], ["Cl", "1a", 0.6004, 0.2492, 0.4053], ["Cl", "1a", 0.7444, 0.0908, 0.9361], ["Cl", "1a", 0.7459, 0.5945, 0.4309], ["Cl", "1a", 0.7466, 0.3979, 0.093], ["Cl", "1a", 0.7544, 0.9009, 0.5999], ["Cl", "1a", 0.9023, 0.5882, 0.747], ["Cl", "1a", 0.9034, 0.0842, 0.2504], ["Cl", "1a", 0.9356, 0.2412, 0.5948], ["Cl", "1a", 0.9372, 0.7431, 0.0887]], "relaxed_in": "r²SCAN+U+rVV10 (U = 3 eV on W)", "starting_structure": "a measured one from the Crystallography Open Database"}, "values": {"gap_slope_with_pressure_meV_per_GPa": -74.9, "gap_slope_with_log_volume_eV": 1.09, "least_direct_gap_slope_with_log_volume_eV": 1.08, "log_moment_slope_with_log_volume": 0.03, "hydrostatic_bulk_modulus_GPa": 14.5}, "ground_state": {"method": "r²SCAN+U+rVV10", "program": "dft", "energy_above_hull_meV_per_atom": 0, "band_gap_eV": 1.22, "band_gap_with_spin_orbit_eV": 1.18, "magnetic_order": "ferrimagnetic", "kind_of_order_is_decided_in_this_method": false}, "notes_on_the_results": {"notes": ["With 2% less and more volume (steps of 0.02 in ln V), and the shape and atoms relaxed, in the same magnetic order, the pressure changes by +0.32 and −0.26 GPa, which is a bulk modulus of 14.5 GPa. Each 1% of volume changes a by 0.34%, b by 0.33% and c by 0.35%, and the angles too.", "The r²SCAN+U+rVV10 gap changes by −22 meV when squeezed and by +22 meV when stretched, so dE/d ln V is 1.09 eV and dE/dP is −74.9 meV per GPa.", "The least direct gap changes by −22 meV when squeezed and by +21 meV when stretched, so its dE/d ln V is 1.08 eV and its dE/dP is −74.1 meV per GPa.", "The integral of the spin density's size, which is 0.15 μB per atom, changes by −0.06% when squeezed and by +0.06% when stretched, so d ln m/d ln V is 0.03. The net moment doesn't change.", "The remaining notes are on the crystal's structure and ground state.", "The crystal's structure is within 0.1 Å of space group R3.", "The crystal's relaxation began in space group R3 with 32 atoms in the primitive cell, and didn't keep that symmetry.", "Learned potentials relaxed some other structures of this formula and put them higher, and DFT didn't calculate them, so one may still be lower.", "The gap in r²SCAN+U+rVV10 may be too narrow, but a U on Mo or W can also open a gap in a crystal that is really a metal."]}, "run_times": {"this_property": ["r²SCAN+U+rVV10 relaxation in a fixed cell, 9 runs (32 atoms, 48 k-points, spin-polarised): from 2.8 min (3 steps) to 6.7 min (6 steps) on 16 vCPUs (AMD EPYC), summing to 48 min.", "r²SCAN+U+rVV10 single point with band energies, 3 runs (32 atoms, 48 k-points, bands at 59 k-points, spin-polarised): 2.6 to 2.7 min each on 16 vCPUs (AMD EPYC), summing to 8.1 min.", "Together these used 15 vCPU-hours."]}}